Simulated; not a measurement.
{"formula": "Sc2Zn3Ga", "space_group": "Fmmm", "property": "magnetic ground state among collinear orders", "method": {"name": "r²SCAN", "program": "dft", "known_error": "On metals with no moment on V to Ni or in an f shell in our tests, it told rightly whether a magnet has a net moment or is an antiferromagnet in 4 of 7, gave moments to 7 of 18 that have no magnetic order, and made weak magnets' moments several times too large. Its competing phases and elements may have used any of our builds. Put on one zero, their energies agreed within 0.13 meV per atom in nine of ten, but about one magnetic run in fifty ended in another state."}, "notes": ["The moments are spins alone, and a site's is that within a sphere whose radius is about 0.4 of its atom's shortest bond.", "A label such as Sc1 counts that element's sites, in the structure's order.", "The polarisation is averaged over about 0.1 eV."], "caution": "Some of these results are doubtful; see the notes after them.", "values": {"magnetic_order": "ferromagnetic", "kind_of_order_is_decided_in_this_method": false, "net_moment_μB_per_formula_unit": 0.55, "magnetisation_T": 0.062, "site_moments_μB": {"Sc1": 0.16, "Sc2": 0.17}, "spin_polarisation_at_fermi_level_percent": 17, "list_of_orders": [{"order": "parallel spins", "energy_meV_per_magnetic_atom": 0}, {"order": "no moments", "energy_meV_per_magnetic_atom": 5.7}]}, "structure": {"cell": {"a": 6.444, "b": 8.599, "c": 14.887}, "sites": [["Sc", "8f", 0.25, 0.25, 0.25], ["Sc", "8g", 0.2478, 0, 0], ["Zn", "8i", 0, 0, 0.1659], ["Zn", "16m", 0, 0.2495, 0.0828], ["Ga", "8i", 0, 0, 0.3339]], "relaxed_in": "r²SCAN", "starting_structure": "a calculated one from the Alexandria database"}, "ground_state": {"method": "r²SCAN", "program": "dft", "energy_above_hull_meV_per_atom": 15}, "notes_on_the_results": {"notes": ["By their coarse meshes of k-points, the list's energies can be several meV off.", "The magnetic order is undecided, since the lowest states are too close to rank with confidence. One of them has no moments, and the values are for another. DFT often gives a metal weak moments that the real one lacks, so this one's may not be real.", "This is the lowest state found from 21 collinear starts. The list's distances and energies, per Sc, are from rougher runs with fewer k-points, on the structure relaxed from parallel spins. With the two compared states relaxed and with the full k-points, the best other state lies 3.3 meV per Sc higher."]}}